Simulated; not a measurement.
{"formula": "TmNi4As2", "space_group": "P4_2/mnm", "property": "plasma frequency and Fermi velocity", "method": {"name": "r²SCAN", "program": "Our DFT code and BoltzTraP2 26.3.1", "known_error": "In our tests on 28 metals, its plasma frequencies missed the measured ones by 13% in the median and were mostly too high, most of all in the magnets Fe and FeSn, at 1.7 and 2.6 times the measured."}, "notes": ["BoltzTraP2 interpolated the bands from 700 irreducible k-points. The sums over the Fermi surface are at 300 K, without spin–orbit coupling. The plasma frequency is Drude's, unscreened. All electrons are taken to have one mean free path λ, which isn't calculated. Correlations that make electrons heavier are left out.", "The remaining notes are on the crystal's structure and ground state.", "Tm is calculated as trivalent, with its 4f electrons held in the core, so their moment and levels are left out. Its PAW file is pslibrary's, regenerated with an added f projector that was set by agreement with VASP."], "structure": {"cell": {"a": 7.155, "c": 3.723}, "sites": [["Tm", "2a", 0, 0, 0], ["Ni", "8i", 0.1546, 0.588, 0], ["As", "4f", 0.2821, 0.2821, 0]], "relaxed_in": "r²SCAN", "starting_structure": "a calculated one from the Materials Project"}, "values": {"plasma_frequency_eV": 2.86, "rms_fermi_velocity_1e5_m_per_s": 2.63, "resistivity_times_mean_free_path_1e-16_ohm_m2": 17.8, "lowest_plasma_frequency_eV": 2.39, "highest_plasma_frequency_eV": 3.62, "resistivity_times_mean_free_path_along_best_axis_1e-16_ohm_m2": 11.6, "resistivity_times_mean_free_path_along_worst_axis_1e-16_ohm_m2": 24.2}, "ground_state": {"method": "r²SCAN", "program": "our DFT code", "energy_above_hull_meV_per_atom": 0, "magnetic_order_without_4f_moments": "none"}, "notes_on_the_results": {"notes": ["The plasma frequency is 2.39 eV in the ab plane and 3.62 along c, with a root mean square of 2.86. On their own k-mesh, these sums have 0.62 states per eV and atom at the Fermi level.", "The resistivity times λ is 24.2 × 10⁻¹⁶ Ω m² in the ab plane and 11.6 along c, with a harmonic mean of 17.8."]}, "run_times": {"this_property": ["Our DFT code, r²SCAN single point with band energies (14 atoms, 224 k-points, bands at 54 k-points): 30 s on 4 vCPUs (AMD EPYC).", "Our DFT code, r²SCAN single point with band energies, 6 runs (14 atoms, 224 k-points): from 17 s (bands at 120 k-points) to 41 s (bands at 700 k-points) on 16 vCPUs (AMD EPYC), summing to 2.4 min.", "BoltzTraP2, band interpolation and Boltzmann transport, 4 runs (14 atoms, 8 bands): from 4 s (54 irreducible k-points) to 7 s (700 irreducible k-points) on 4 vCPUs (AMD EPYC), summing to 21 s.", "Together these used 42 vCPU-minutes."]}}